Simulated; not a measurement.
{"formula": "BiInO3", "space_group": "Pna2_1", "property": "point defect", "of": {"defect": "In on Bi's site"}, "method": {"name": "HSE06 supercell at one k-point, with the atoms held where r²SCAN left them after a search in PBEsol, and corrected for its size", "program": "VASP 6.6.1, with our DFT code for the band gap and the permittivities, and pydefect 0.10.1 for the correction", "known_error": "This sort of defect wasn't checked systematically, but donors' levels deeper than 0.1 eV were 0.3 eV from measured ones on average, and anion vacancies' 0.5 eV."}, "notes": ["Charges from 0 to −2 were calculated, in a supercell of 80 atoms whose images lie 11.2 Å apart. There, at one mean-value k-point, away from Γ, VASP relaxed seven defect structures with PBEsol, and then, with r²SCAN, the best at each charge that the defect held. A relaxation stops, often at its first step in the second functional, once it is predicted to gain under 4 meV more in the first or 8 meV in the second, and that gain is counted. One that runs out of steps may have up to 50 meV left. The size correction (after Kumagai and Oba) uses a static permittivity of 18 to 79 by axis.", "Only the nearest neighbours are listed, so longer bonds may be left out.", "In such a compound of Bi, HSE06's gap may be too wide as well as too narrow, and the levels' depths err with it.", "The remaining notes are on the crystal's structure and ground state.", "With spin–orbit coupling a gap in r²SCAN is usually too narrow, so it needn't be nearer the real one than the gap without."], "values": {"host_band_gap_eV": 4.18, "stable_charges": [0, -2], "further_charges_may_be_stable": true, "transition_levels": [{"charges": "0/-2", "above_valence_band_eV": 3.12, "below_conduction_band_eV": 1.05}]}, "structure": {"cell": {"a": 5.965, "b": 5.624, "c": 8.436}, "sites": [["Bi", "4a", 0.062, 0.0049, 0], ["In", "4a", 0.0023, 0.5023, 0.2208], ["O", "4a", 0.0457, 0.611, 0.4619], ["O", "4a", 0.1671, 0.163, 0.2254], ["O", "4a", 0.2045, 0.197, 0.6427]], "relaxed_in": "r²SCAN", "starting_structure": "a calculated one from the Materials Project"}, "ground_state": {"method": "r²SCAN", "program": "our DFT code", "energy_above_hull_meV_per_atom": 29, "magnetic_order": "none"}, "notes_on_the_results": {"notes": ["VASP then ran HSE06 on four of the defect's structures and on the perfect cell, with the atoms held. Those are the states that were stable in r²SCAN or might become so, and the hybrid hasn't tested any other charge. The valence-band top is the perfect cell's highest level, moved by r²SCAN's step from its k-point to the true top, and the gap of 4.2 eV is HSE06's by our DFT code. These values leave out spin–orbit coupling, which narrows the ground state's gap by 0.41 eV.", "As the Fermi level rises through the gap, the defect's charge goes from 0 to −2. (0/−2) lies 3.12 eV above the valence-band top and 1.05 eV below the conduction-band bottom. It takes more than one electron at once (negative U), and there the charge −1 lies 0.14 eV higher. No positive state was found to be stable in the gap.", "Counting from the valence-band top, the study from r²SCAN's energies, in the same gap, has (0/−2) at 3.16 eV.", "At a charge of −2, it has 5 O at 2.32 to 2.79 Å, where Bi had 6 O at 2.19 to 2.85 Å (of which 1 O is now 3.14 Å away). At a charge of 0, it has 6 O at 2.16 to 2.49 Å, where Bi had 5 O at 2.19 to 2.53 Å.", "No run was made at a positive charge, since the search stops where PBEsol shows no level of the defect's own for more holes, so such a state isn't ruled out.", "The remaining notes are on the crystal's structure and ground state.", "Without spin–orbit coupling, a wide gap in r²SCAN of an oxide of Bi is typically within about 10% of the measured edge of absorption."]}, "run_times": {"this_property": ["Our DFT code, r²SCAN single point (20 atoms, 36 k-points): 16 s on 4 vCPUs (AMD EPYC).", "Our DFT code, HSE06 single point with band energies (20 atoms, 24 k-points, bands at 7 k-points): 2.0 min on 16 vCPUs (AMD EPYC).", "Our DFT code, r²SCAN single point with band energies (20 atoms, 64 k-points, bands at 4 k-points): 19 s on 4 vCPUs (AMD EPYC).", "Our DFT code, r²SCAN DFPT Γ-point phonons, permittivity and Born charges with their ground state (20 atoms, 36 k-points, further k-points of its own for the field's response): 62 s on 16 vCPUs (AMD EPYC).", "pydefect, finite-size charge corrections, 18 runs: 2 to 5 s each on 4 vCPUs (AMD EPYC), summing to 45 s.", "Its runs, timed or not, include those on the perfect crystal, and the semilocal search for the defect's structures."]}}